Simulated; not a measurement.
{"series": "CH3C(O)CHC(CH2)O* → CH3CCHC(CH2)O* + O* on CoSi(100)", "what_changes": "the layer that covers the face", "about": "These values are gathered from the members' own records, and the series may have further members that aren't given here. A pair of members is compared in the methods that have both. The methods disagree on it if two put it in opposite orders, each by more than any stated margin, and it's otherwise too close to tell if one is within that margin. Signs are counted likewise. A percentage is null where the mean size is within the margin. Agreement between methods doesn't show that they're right.", "quantities": [{"quantity": "the top above the reactants, in eV", "methods_and_checks": ["Plane-wave PAW DFT. rev-vdW-DF2 made the structures and vibrations, from starts that learned potentials proposed, and r²SCAN+rVV10, optB88-vdW and RPBE are single points on those structures. optB88-vdW is close kin to rev-vdW-DF2, so their agreement shows little. RPBE has no dispersion, so it binds large fragments too weakly, to the slab and to each other. A star marks what is adsorbed. Energies are electronic, with no zero-point energy unless they say so. PET-MAD ran with D3 dispersion. A covered cell keeps its whole layer, and no barrier to getting through that is counted. Against 15 barriers of small molecules on Ru, Rh, Ir and NiAl, derived from measurements (three are those of functionals that match molecular beams, one of them RPBE), the mean absolute error was 0.41 eV (46% of the mean size) in rev-vdW-DF2, 0.50 (55%) in r²SCAN+rVV10, 0.35 (39%) in optB88-vdW and 0.16 (18%) in RPBE. On average rev-vdW-DF2 put the 7 from the gas 0.56 eV (77%) too low, the 5 splittings on the surface 0.29 eV (31%) too low and the 3 recombinations 0.28 eV (22%) too high. In rev-vdW-DF2, 29 differences between them of over 0.2 eV (0.87 on average) were 58% off, and 86% had the right sign. So rev-vdW-DF2 missed our pass mark (0.2 eV and 25%, with differences under 50% off and 85% right in sign). RPBE met it. Trends between faces are barely tested. No measured case had a halogen, a precursor or a large ligand, or was on Mo or a silicide. That check is of clean faces. Among spectators only two values were checked, water's binding among O on Ru and CO's barrier to burning among O on Rh (with 0.44 of a layer, against the measured 0.5), and the mean absolute error was 0.18 eV (20% of the mean size) in rev-vdW-DF2, 0.33 (37%) in r²SCAN+rVV10, 0.18 (21%) in optB88-vdW and 0.27 (30%) in RPBE. These are too few for a pass."], "members": [{"member": "none", "rev-vdW-DF2": 1.34, "r²SCAN+rVV10": 1.43, "optB88-vdW": 1.38, "RPBE": 1.45}, {"member": "Si*, 18 in the cell, or 15.4 a nm²", "note": "Its own record lists doubts. ", "rev-vdW-DF2": 0.43, "r²SCAN+rVV10": 0.29, "optB88-vdW": 0.37, "RPBE": 0.75}], "agreement": {"margin": 0.05, "all methods but RPBE": {"on_each_member's_sign": {"agree": 2, "disagree": 0}, "on_each_pair's_order": {"agree": 1, "disagree": 0}}, "all methods": {"on_each_member's_sign": {"agree": 2, "disagree": 0}, "on_each_pair's_order": {"agree": 1, "disagree": 0}}, "r²SCAN+rVV10 against rev-vdW-DF2": {"on_each_member's_sign": {"agree": 2, "disagree": 0}, "on_each_pair's_order": {"agree": 1, "disagree": 0}, "mean_difference": -0.025, "mean_absolute_difference_as_percent_of_the_mean_size": 13.0, "mean_absolute_difference_in_changes_between_members_as_percent_of_their_mean_size": 25.3}, "optB88-vdW against rev-vdW-DF2": {"on_each_member's_sign": {"agree": 2, "disagree": 0}, "on_each_pair's_order": {"agree": 1, "disagree": 0}, "mean_difference": -0.01, "mean_absolute_difference_as_percent_of_the_mean_size": 5.6, "mean_absolute_difference_in_changes_between_members_as_percent_of_their_mean_size": 11.0}, "RPBE against rev-vdW-DF2": {"on_each_member's_sign": {"agree": 2, "disagree": 0}, "on_each_pair's_order": {"agree": 1, "disagree": 0}, "mean_difference": 0.215, "mean_absolute_difference_as_percent_of_the_mean_size": 24.3, "mean_absolute_difference_in_changes_between_members_as_percent_of_their_mean_size": 23.1}}}]}